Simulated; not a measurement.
{"formula": "Pd9AuAl2", "space_group": "P4/mmm", "property": "relaxed structure and formation energy", "method": {"name": "r²SCAN", "program": "dft", "known_error": "On alloys and other crystals with few anions or none in our tests, it missed measured formation enthalpies by 0.05 eV per atom and volumes by 1.5% on average. Its competing phases and elements may have used any of our builds. Put on one zero, their energies agreed within 0.13 meV per atom in nine of ten, but about one magnetic run in fifty ended in another state."}, "notes": ["A learned potential took the relaxation's first steps, and DFT finished it. No distortion of lower symmetry was looked for, except any that an order of spins or orbitals brings, so the crystal may be unstable against one.", "The values with spin–orbit coupling rest on a further run, with no atom moved. All the others leave it out.", "The hull is built from a list of measured and predicted phases of these elements, in the same method. Most of those were relaxed by a learned potential and then loosely by DFT, which in a few left the potential's cell as it was.", "In our tests the cohesive energies of 22 transition metals missed by 0.4 eV per atom on average, and a compound carries its elements' errors in proportion.", "The states at the Fermi level are averaged over about 0.1 eV.", "A label such as Pd1 counts that element's sites, in the structure's order.", "The formation energy is relative to fcc Pd (ferromagnetic in r²SCAN, unlike the real metal; the moments lower that metal by about 10 meV per Pd atom), fcc Au and fcc Al.", "Our list of phases has no other structure of this formula, so none was compared."], "values": {"formation_energy_eV_per_atom": -0.431, "energy_above_hull_meV_per_atom": 35, "cohesive_energy_eV_per_atom": 4.39, "band_gap_eV": 0.0, "states_at_fermi_level_per_eV_per_atom": 0.77, "unenhanced_sommerfeld_coefficient_mJ_per_K2_per_mol_of_atoms": 1.81, "density_g_per_cm3": 11.27, "volume_Å3_per_atom": 14.85, "magnetic_order": "none", "formation_energy_with_spin_orbit_eV_per_atom": -0.433, "band_gap_with_spin_orbit_eV": 0.0, "states_at_fermi_level_with_spin_orbit_per_eV_per_atom": 0.75, "dimensions_of_bonding": 3, "is_polar": false, "nearest_neighbours_Å": {"Pd–Al": 2.69, "Pd–Pd": 2.71, "Pd–Au": 2.79}, "neighbours": {"Pd1": "4 Au at 2.79 Å and 8 Pd at 2.82 Å [cuboctahedron]", "Pd2": "8 Pd (4 at 2.71 and 4 at 2.79 Å) and 4 Al at 2.73 Å [cuboctahedron]", "Pd3": "8 Pd at 2.71 Å and 4 Al at 2.79 Å [cuboctahedron]", "Pd4": "2 Al at 2.69 Å, 8 Pd (2 at 2.71, 4 at 2.79 and 2 at 2.82 Å) and 2 Au at 2.82 Å [cuboctahedron]", "Au": "12 Pd (4 at 2.79 and 8 at 2.82 Å) [cuboctahedron]", "Al": "12 Pd (4 at 2.69, 4 at 2.73 and 4 at 2.79 Å) [cuboctahedron]"}, "shortest_distances_of_other_pairs_Å": {"Al–Al": 3.78, "Au–Al": 3.85, "Au–Au": 3.94}, "lowest_mixture_of_other_formulas": [{"formula": "Pd8AuAl2", "space_group": "C2/m", "share_of_atoms": 0.611, "formation_energy_eV_per_atom": -0.502, "structure_is_from": "Alexandria"}, {"formula": "Pd5Al", "space_group": "Pnma", "share_of_atoms": 0.333, "formation_energy_eV_per_atom": -0.463, "structure_is_from": "the Materials Project"}, {"formula": "PdAu", "space_group": "I4_1/amd", "share_of_atoms": 0.056, "formation_energy_eV_per_atom": -0.111, "structure_is_from": "our own calculations"}], "energy_above_that_mixture_meV_per_atom": 35}, "structure": {"cell": {"a": 3.939, "c": 11.48}, "sites": [["Pd", "1a", 0, 0, 0], ["Pd", "2e", 0, 0.5, 0.5], ["Pd", "2g", 0, 0, 0.3374], ["Pd", "4i", 0, 0.5, 0.1759], ["Au", "1c", 0.5, 0.5, 0], ["Al", "2h", 0.5, 0.5, 0.3354]], "relaxed_in": "r²SCAN", "before_relaxation": {"source": "a calculated one from the Alexandria database", "space_group": "P4/mmm", "cell": {"a": 3.954, "c": 11.726}, "sites": [["Pd", "1a", 0, 0, 0], ["Pd", "2e", 0, 0.5, 0.5], ["Pd", "2g", 0, 0, 0.3378], ["Pd", "4i", 0, 0.5, 0.1756], ["Au", "1c", 0.5, 0.5, 0], ["Al", "2h", 0.5, 0.5, 0.3345]]}}, "notes_on_the_results": {"notes": ["No lower state came from starting with parallel or opposed spins."]}, "run_times": {"relaxation_and_ground_state": ["The learned potential PET-MAD, first guess at the structure, which DFT may not use (12 atoms): 9 s on 4 vCPUs (AMD EPYC).", "r²SCAN single point, 11 runs (12 atoms): from 8 s (243 k-points, light settings) to 16 s (486 k-points) on 4 vCPUs (AMD EPYC), summing to 2.3 min.", "r²SCAN single point, 2 runs (12 atoms, 243 k-points, spin-polarised, light settings): 13 to 14 s each on 16 vCPUs (AMD EPYC).", "r²SCAN relaxation, 2 runs (12 atoms): 12 s (486 k-points, 6 steps) and 13 s (200 k-points, 5 steps) on 16 vCPUs.", "r²SCAN single point with band energies (12 atoms, 256 k-points, bands at 126 k-points): 12 s on 16 vCPUs (AMD EPYC).", "r²SCAN single point with density of states (12 atoms, 128 k-points, 1,024-point k-mesh for the density of states): 17 s on 4 vCPUs (AMD EPYC).", "r²SCAN+SOC single point with density of states (12 atoms, 128 k-points, 1,024-point k-mesh for the density of states): 54 s on 16 vCPUs (Intel Xeon).", "Together these used 42 vCPU-minutes."]}}